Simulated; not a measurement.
{"formula": "SrMn(SeO3)2", "space_group": "P2_1/c", "property": "infrared spectrum", "method": {"name": "r²SCAN+U (U = 1.7 eV on Mn), from the harmonic vibrations at Γ and the Born charges, with those charges from Berry phases, and with the electronic permittivity in HSE06", "program": "dft", "known_error": "In our tests of r²SCAN on 200 measured infrared and Raman lines of 41 crystals, half of the frequencies were within 1.6% and nine in ten within 7%, soft ones worst, but no intensity was compared with a measurement; none of those tests was on a magnet."}, "notes": ["In our tests HSE06's electronic permittivity was 5% below the measured one in MnO, and 7 to 25% below PBEsol+U's in four oxides.", "By symmetry, the optical modes are 30Ag + 30Bg, seen in Raman spectra alone; and 29Au + 28Bu, seen in infrared spectra alone.", "Only a few kinds of bond are examined in naming a mode's motion, so it may also stretch others.", "The lines are at their harmonic, transverse frequencies. Stability away from Γ wasn't calculated. Intensities are areas, averaged over directions and for a mole of the formula as it's written. A relative one has the largest as 100, and is null where symmetry forbids the line. Brackets give the direction of the field that is absorbed. Only the main shares of the kinetic energy are given.", "The remaining notes are on the crystal's structure and ground state.", "In our tests on oxides, the gap in r²SCAN with a U missed measured ones by 0.5 eV on average, and was about as often too wide as too narrow.", "r²SCAN+U can choose the wrong magnetic order, or give one to a crystal that really has none."], "structure": {"cell": {"a": 4.467, "b": 14.817, "c": 10.333, "beta": 111.58}, "sites": [["Sr", "4e", 0.2054, 0.1167, 0.4621], ["Mn", "4e", 0.0169, 0.1549, 0.7841], ["Se", "4e", 0.1414, 0.6981, 0.4288], ["Se", "4e", 0.4519, -0.0014, 0.2226], ["O", "4e", 0.0742, 0.5114, 0.7246], ["O", "4e", 0.0962, 0.2012, 0.243], ["O", "4e", 0.1273, 0.1998, 0.9893], ["O", "4e", 0.2318, 0.6885, 0.9391], ["O", "4e", 0.3452, 0.5328, 0.1108], ["O", "4e", 0.4608, 0.1157, 0.7623]], "relaxed_in": "r²SCAN+U (U = 1.7 eV on Mn)", "starting_structure": "a measured one from the Crystallography Open Database"}, "values": {"infrared_active_lines": 57, "strongest_line_cm-1": 720, "its_intensity_km_per_mol": 914, "total_intensity_km_per_mol": 4496, "highest_polar_longitudinal_frequency_cm-1": 831, "lines": [{"frequency_cm-1": 32, "symmetry": "Ag", "relative_intensity": null, "raman_active": true, "kinetic_energy": "Se 41%, O 24%, Mn 23%", "motion": "shifts SeO₃ groups"}, {"frequency_cm-1": 43, "symmetry": "Au (∥ b)", "relative_intensity": 0, "raman_active": false, "kinetic_energy": "Se 35%, Sr 25%, O 23%", "motion": "shifts SeO₃ groups"}, {"frequency_cm-1": 55, "symmetry": "Ag", "relative_intensity": null, "raman_active": true, "kinetic_energy": "Se 48%, O 31%", "motion": "shifts SeO₃ groups"}, {"frequency_cm-1": 61, "symmetry": "Bg", "relative_intensity": null, "raman_active": true, "kinetic_energy": "Se 58%, O 30%", "motion": "shifts SeO₃ groups"}, {"frequency_cm-1": 61, "symmetry": "Bu (⊥ b)", "relative_intensity": 0, "raman_active": false, "kinetic_energy": "Se 49%, O 21%, Mn 16%", "motion": "shifts SeO₃ groups"}, {"frequency_cm-1": 62, "symmetry": "Ag", "relative_intensity": null, "raman_active": true, "kinetic_energy": "Se 46%, Sr 25%, O 24%", "motion": "shifts SeO₃ groups"}, {"frequency_cm-1": 62, "symmetry": "Bg", "relative_intensity": null, "raman_active": true, "kinetic_energy": "Se 47%, O 28%, Mn 16%", "motion": "shifts SeO₃ groups"}, {"frequency_cm-1": 64, "symmetry": "Au (∥ b)", "relative_intensity": 0, "raman_active": false, "kinetic_energy": "Se 51%, O 28%, Sr 17%", "motion": "shifts SeO₃ groups"}, {"frequency_cm-1": 72, "symmetry": "Bg", "relative_intensity": null, "raman_active": true, "kinetic_energy": "Se 44%, O 22%, Mn 18%", "motion": "shifts SeO₃ groups"}, {"frequency_cm-1": 74, "symmetry": "Au (∥ b)", "relative_intensity": 0, "raman_active": false, "kinetic_energy": "Se 60%, O 30%", "motion": "shifts SeO₃ groups"}, {"frequency_cm-1": 79, "symmetry": "Ag", "relative_intensity": null, "raman_active": true, "kinetic_energy": "Se 37%, O 24%, Mn 20%"}, {"frequency_cm-1": 80, "symmetry": "Au (∥ b)", "relative_intensity": 0, "raman_active": false, "kinetic_energy": "Sr 32%, O 32%, Se 19%"}, {"frequency_cm-1": 82, "symmetry": "Bu (⊥ b)", "relative_intensity": 0, "raman_active": false, "kinetic_energy": "Se 39%, O 35%, Sr 23%"}, {"frequency_cm-1": 83, "symmetry": "Ag", "relative_intensity": null, "raman_active": true, "kinetic_energy": "Se 41%, O 27%, Sr 22%", "motion": "shifts SeO₃ groups"}, {"frequency_cm-1": 83, "symmetry": "Bg", "relative_intensity": null, "raman_active": true, "kinetic_energy": "Se 46%, O 22%, Sr 20%", "motion": "shifts SeO₃ groups"}, {"frequency_cm-1": 88, "symmetry": "Bu (⊥ b)", "relative_intensity": 0, "raman_active": false, "kinetic_energy": "O 45%, Se 42%"}, {"frequency_cm-1": 99, "symmetry": "Bg", "relative_intensity": null, "raman_active": true, "kinetic_energy": "O 40%, Se 28%, Sr 22%"}, {"frequency_cm-1": 108, "symmetry": "Ag", "relative_intensity": null, "raman_active": true, "kinetic_energy": "O 48%, Sr 31%, Se 18%"}, {"frequency_cm-1": 110, "symmetry": "Au (∥ b)", "relative_intensity": 0, "raman_active": false, "kinetic_energy": "Sr 42%, O 31%, Se 23%"}, {"frequency_cm-1": 110, "symmetry": "Bu (⊥ b)", "relative_intensity": 1, "raman_active": false, "kinetic_energy": "Sr 31%, Se 31%, O 28%"}, {"frequency_cm-1": 111, "symmetry": "Bg", "relative_intensity": null, "raman_active": true, "kinetic_energy": "Sr 73%, Se 16%"}, {"frequency_cm-1": 113, "symmetry": "Bu (⊥ b)", "relative_intensity": 0, "raman_active": false, "kinetic_energy": "Sr 36%, Se 28%, O 24%"}, {"frequency_cm-1": 116, "symmetry": "Bg", "relative_intensity": null, "raman_active": true, "kinetic_energy": "Sr 49%, Se 27%"}, {"frequency_cm-1": 117, "symmetry": "Bu (⊥ b)", "relative_intensity": 2, "raman_active": false, "kinetic_energy": "Se 34%, Sr 33%, O 24%"}, {"frequency_cm-1": 120, "symmetry": "Au (∥ b)", "relative_intensity": 3, "raman_active": false, "kinetic_energy": "Se 36%, Sr 31%, O 23%"}, {"frequency_cm-1": 125, "symmetry": "Ag", "relative_intensity": null, "raman_active": true, "kinetic_energy": "Se 37%, O 35%, Sr 16%", "motion": "shifts SeO₃ groups"}, {"frequency_cm-1": 126, "symmetry": "Ag", "relative_intensity": null, "raman_active": true, "kinetic_energy": "Sr 33%, Se 31%, O 31%"}, {"frequency_cm-1": 128, "symmetry": "Bg", "relative_intensity": null, "raman_active": true, "kinetic_energy": "Se 58%, O 31%", "motion": "shifts SeO₃ groups"}, {"frequency_cm-1": 130, "symmetry": "Ag", "relative_intensity": null, "raman_active": true, "kinetic_energy": "Sr 36%, O 32%, Se 31%"}, {"frequency_cm-1": 131, "symmetry": "Au (∥ b)", "relative_intensity": 0, "raman_active": false, "kinetic_energy": "Se 42%, O 28%, Sr 19%"}, {"frequency_cm-1": 134, "symmetry": "Bu (⊥ b)", "relative_intensity": 2, "raman_active": false, "kinetic_energy": "O 62%, Se 22%", "motion": "turns SeO₃ groups"}, {"frequency_cm-1": 145, "symmetry": "Ag", "relative_intensity": null, "raman_active": true, "kinetic_energy": "Sr 33%, O 29%, Se 22%"}, {"frequency_cm-1": 146, "symmetry": "Au (∥ b)", "relative_intensity": 0, "raman_active": false, "kinetic_energy": "Sr 44%, O 31%, Se 19%"}, {"frequency_cm-1": 148, "symmetry": "Bg", "relative_intensity": null, "raman_active": true, "kinetic_energy": "Sr 44%, O 39%"}, {"frequency_cm-1": 148, "symmetry": "Bu (⊥ b)", "relative_intensity": 4, "raman_active": false, "kinetic_energy": "O 42%, Sr 35%"}, {"frequency_cm-1": 152, "symmetry": "Au (∥ b)", "relative_intensity": 3, "raman_active": false, "kinetic_energy": "O 45%, Sr 21%, Mn 20%"}, {"frequency_cm-1": 156, "symmetry": "Bg", "relative_intensity": null, "raman_active": true, "kinetic_energy": "O 64%, Mn 21%", "motion": "turns SeO₃ groups"}, {"frequency_cm-1": 160, "symmetry": "Bu (⊥ b)", "relative_intensity": 8, "raman_active": false, "kinetic_energy": "Mn 41%, O 21%, Sr 20%"}, {"frequency_cm-1": 160, "symmetry": "Ag", "relative_intensity": null, "raman_active": true, "kinetic_energy": "O 46%, Mn 25%, Sr 18%"}, {"frequency_cm-1": 163, "symmetry": "Au (∥ b)", "relative_intensity": 0, "raman_active": false, "kinetic_energy": "O 40%, Se 30%, Mn 23%"}, {"frequency_cm-1": 168, "symmetry": "Bu (⊥ b)", "relative_intensity": 7, "raman_active": false, "kinetic_energy": "O 48%, Mn 21%, Se 18%"}, {"frequency_cm-1": 172, "symmetry": "Bg", "relative_intensity": null, "raman_active": true, "kinetic_energy": "Se 37%, Mn 32%, O 22%"}, {"frequency_cm-1": 173, "symmetry": "Ag", "relative_intensity": null, "raman_active": true, "kinetic_energy": "O 48%, Mn 25%, Se 22%"}, {"frequency_cm-1": 174, "symmetry": "Au (∥ b)", "relative_intensity": 2, "raman_active": false, "kinetic_energy": "O 49%, Mn 34%"}, {"frequency_cm-1": 177, "symmetry": "Bu (⊥ b)", "relative_intensity": 0, "raman_active": false, "kinetic_energy": "O 56%, Se 23%, Mn 16%", "motion": "turns SeO₃ groups"}, {"frequency_cm-1": 179, "symmetry": "Ag", "relative_intensity": null, "raman_active": true, "kinetic_energy": "O 42%, Sr 23%, Mn 21%"}, {"frequency_cm-1": 181, "symmetry": "Bg", "relative_intensity": null, "raman_active": true, "kinetic_energy": "O 41%, Mn 31%, Se 16%"}, {"frequency_cm-1": 186, "symmetry": "Bg", "relative_intensity": null, "raman_active": true, "kinetic_energy": "O 77%", "motion": "turns SeO₃ groups"}, {"frequency_cm-1": 195, "symmetry": "Au (∥ b)", "relative_intensity": 5, "raman_active": false, "kinetic_energy": "O 68%, Sr 16%", "motion": "turns SeO₃ groups"}, {"frequency_cm-1": 201, "symmetry": "Ag", "relative_intensity": null, "raman_active": true, "kinetic_energy": "O 76%", "motion": "turns SeO₃ groups"}, {"frequency_cm-1": 205, "symmetry": "Au (∥ b)", "relative_intensity": 2, "raman_active": false, "kinetic_energy": "O 67%", "motion": "turns SeO₃ groups"}, {"frequency_cm-1": 207, "symmetry": "Bu (⊥ b)", "relative_intensity": 5, "raman_active": false, "kinetic_energy": "O 72%", "motion": "turns SeO₃ groups"}, {"frequency_cm-1": 212, "symmetry": "Bg", "relative_intensity": null, "raman_active": true, "kinetic_energy": "O 77%", "motion": "turns SeO₃ groups"}, {"frequency_cm-1": 227, "symmetry": "Bu (⊥ b)", "relative_intensity": 3, "raman_active": false, "kinetic_energy": "O 56%, Mn 33%"}, {"frequency_cm-1": 230, "symmetry": "Bg", "relative_intensity": null, "raman_active": true, "kinetic_energy": "O 81%", "motion": "turns SeO₃ groups"}, {"frequency_cm-1": 236, "symmetry": "Au (∥ b)", "relative_intensity": 0, "raman_active": false, "kinetic_energy": "O 83%", "motion": "turns SeO₃ groups"}, {"frequency_cm-1": 238, "symmetry": "Ag", "relative_intensity": null, "raman_active": true, "kinetic_energy": "O 65%, Mn 28%", "motion": "turns SeO₃ groups"}, {"frequency_cm-1": 243, "symmetry": "Au (∥ b)", "relative_intensity": 1, "raman_active": false, "kinetic_energy": "Mn 58%, O 27%"}, {"frequency_cm-1": 246, "symmetry": "Ag", "relative_intensity": null, "raman_active": true, "kinetic_energy": "O 73%, Mn 16%", "motion": "turns SeO₃ groups"}, {"frequency_cm-1": 247, "symmetry": "Bg", "relative_intensity": null, "raman_active": true, "kinetic_energy": "Mn 55%, O 29%"}, {"frequency_cm-1": 251, "symmetry": "Bu (⊥ b)", "relative_intensity": 4, "raman_active": false, "kinetic_energy": "O 80%", "motion": "turns SeO₃ groups"}, {"frequency_cm-1": 257, "symmetry": "Bg", "relative_intensity": null, "raman_active": true, "kinetic_energy": "O 80%", "motion": "turns SeO₃ groups"}, {"frequency_cm-1": 262, "symmetry": "Ag", "relative_intensity": null, "raman_active": true, "kinetic_energy": "O 43%, Mn 42%", "motion": "stretches Mn–O"}, {"frequency_cm-1": 263, "symmetry": "Bu (⊥ b)", "relative_intensity": 22, "raman_active": false, "kinetic_energy": "O 47%, Mn 37%", "motion": "stretches Mn–O"}, {"frequency_cm-1": 263, "symmetry": "Au (∥ b)", "relative_intensity": 4, "raman_active": false, "kinetic_energy": "O 73%, Mn 18%", "motion": "turns SeO₃ groups"}, {"frequency_cm-1": 293, "symmetry": "Au (∥ b)", "relative_intensity": 11, "raman_active": false, "kinetic_energy": "O 76%, Mn 22%", "motion": "turns SeO₃ groups"}, {"frequency_cm-1": 297, "symmetry": "Ag", "relative_intensity": null, "raman_active": true, "kinetic_energy": "O 77%, Mn 20%", "motion": "turns SeO₃ groups"}, {"frequency_cm-1": 306, "symmetry": "Bu (⊥ b)", "relative_intensity": 0, "raman_active": false, "kinetic_energy": "O 72%, Mn 22%", "motion": "stretches Mn–O"}, {"frequency_cm-1": 310, "symmetry": "Bg", "relative_intensity": null, "raman_active": true, "kinetic_energy": "O 68%, Mn 26%", "motion": "turns SeO₃ groups"}, {"frequency_cm-1": 364, "symmetry": "Bg", "relative_intensity": null, "raman_active": true, "kinetic_energy": "O 90%", "motion": "bends SeO₃ groups"}, {"frequency_cm-1": 368, "symmetry": "Au (∥ b)", "relative_intensity": 4, "raman_active": false, "kinetic_energy": "O 87%", "motion": "bends SeO₃ groups"}, {"frequency_cm-1": 369, "symmetry": "Bu (⊥ b)", "relative_intensity": 10, "raman_active": false, "kinetic_energy": "O 88%", "motion": "bends SeO₃ groups"}, {"frequency_cm-1": 371, "symmetry": "Ag", "relative_intensity": null, "raman_active": true, "kinetic_energy": "O 89%", "motion": "bends SeO₃ groups"}, {"frequency_cm-1": 376, "symmetry": "Ag", "relative_intensity": null, "raman_active": true, "kinetic_energy": "O 89%", "motion": "bends SeO₃ groups"}, {"frequency_cm-1": 379, "symmetry": "Bg", "relative_intensity": null, "raman_active": true, "kinetic_energy": "O 89%", "motion": "bends SeO₃ groups"}, {"frequency_cm-1": 382, "symmetry": "Bu (⊥ b)", "relative_intensity": 21, "raman_active": false, "kinetic_energy": "O 88%", "motion": "bends SeO₃ groups"}, {"frequency_cm-1": 382, "symmetry": "Au (∥ b)", "relative_intensity": 2, "raman_active": false, "kinetic_energy": "O 91%", "motion": "bends SeO₃ groups"}, {"frequency_cm-1": 407, "symmetry": "Au (∥ b)", "relative_intensity": 2, "raman_active": false, "kinetic_energy": "O 86%", "motion": "bends SeO₃ groups"}, {"frequency_cm-1": 409, "symmetry": "Bu (⊥ b)", "relative_intensity": 8, "raman_active": false, "kinetic_energy": "O 83%", "motion": "bends SeO₃ groups"}, {"frequency_cm-1": 413, "symmetry": "Ag", "relative_intensity": null, "raman_active": true, "kinetic_energy": "O 87%", "motion": "bends SeO₃ groups"}, {"frequency_cm-1": 418, "symmetry": "Bg", "relative_intensity": null, "raman_active": true, "kinetic_energy": "O 89%", "motion": "bends SeO₃ groups"}, {"frequency_cm-1": 429, "symmetry": "Ag", "relative_intensity": null, "raman_active": true, "kinetic_energy": "O 85%", "motion": "bends SeO₃ groups"}, {"frequency_cm-1": 431, "symmetry": "Bg", "relative_intensity": null, "raman_active": true, "kinetic_energy": "O 85%", "motion": "bends SeO₃ groups"}, {"frequency_cm-1": 432, "symmetry": "Au (∥ b)", "relative_intensity": 0, "raman_active": false, "kinetic_energy": "O 85%", "motion": "bends SeO₃ groups"}, {"frequency_cm-1": 436, "symmetry": "Bu (⊥ b)", "relative_intensity": 6, "raman_active": false, "kinetic_energy": "O 86%", "motion": "bends SeO₃ groups"}, {"frequency_cm-1": 456, "symmetry": "Au (∥ b)", "relative_intensity": 24, "raman_active": false, "kinetic_energy": "O 79%, Se 21%", "motion": "bends SeO₃ groups"}, {"frequency_cm-1": 463, "symmetry": "Ag", "relative_intensity": null, "raman_active": true, "kinetic_energy": "O 80%, Se 19%", "motion": "bends SeO₃ groups"}, {"frequency_cm-1": 466, "symmetry": "Bg", "relative_intensity": null, "raman_active": true, "kinetic_energy": "O 82%, Se 16%", "motion": "bends SeO₃ groups"}, {"frequency_cm-1": 470, "symmetry": "Bu (⊥ b)", "relative_intensity": 17, "raman_active": false, "kinetic_energy": "O 82%, Se 17%", "motion": "bends SeO₃ groups"}, {"frequency_cm-1": 475, "symmetry": "Ag", "relative_intensity": null, "raman_active": true, "kinetic_energy": "O 81%, Se 19%", "motion": "bends SeO₃ groups"}, {"frequency_cm-1": 477, "symmetry": "Bu (⊥ b)", "relative_intensity": 9, "raman_active": false, "kinetic_energy": "O 82%, Se 17%", "motion": "bends SeO₃ groups"}, {"frequency_cm-1": 487, "symmetry": "Au (∥ b)", "relative_intensity": 6, "raman_active": false, "kinetic_energy": "O 82%, Se 16%", "motion": "bends SeO₃ groups"}, {"frequency_cm-1": 496, "symmetry": "Bg", "relative_intensity": null, "raman_active": true, "kinetic_energy": "O 82%, Se 17%", "motion": "bends SeO₃ groups"}, {"frequency_cm-1": 674, "symmetry": "Au (∥ b)", "relative_intensity": 69, "raman_active": false, "kinetic_energy": "O 84%, Se 16%", "motion": "stretches Se–O antisymmetrically"}, {"frequency_cm-1": 686, "symmetry": "Bg", "relative_intensity": null, "raman_active": true, "kinetic_energy": "O 83%, Se 17%", "motion": "stretches Se–O antisymmetrically"}, {"frequency_cm-1": 689, "symmetry": "Ag", "relative_intensity": null, "raman_active": true, "kinetic_energy": "O 83%, Se 17%", "motion": "stretches Se–O antisymmetrically"}, {"frequency_cm-1": 694, "symmetry": "Bu (⊥ b)", "relative_intensity": 76, "raman_active": false, "kinetic_energy": "O 83%, Se 17%", "motion": "stretches Se–O antisymmetrically"}, {"frequency_cm-1": 697, "symmetry": "Ag", "relative_intensity": null, "raman_active": true, "kinetic_energy": "O 83%, Se 16%", "motion": "stretches Se–O antisymmetrically"}, {"frequency_cm-1": 703, "symmetry": "Au (∥ b)", "relative_intensity": 4, "raman_active": false, "kinetic_energy": "O 83%, Se 17%", "motion": "stretches Se–O antisymmetrically"}, {"frequency_cm-1": 707, "symmetry": "Bu (⊥ b)", "relative_intensity": 3, "raman_active": false, "kinetic_energy": "O 83%, Se 16%", "motion": "stretches Se–O antisymmetrically"}, {"frequency_cm-1": 717, "symmetry": "Ag", "relative_intensity": null, "raman_active": true, "kinetic_energy": "O 82%, Se 18%", "motion": "stretches Se–O antisymmetrically"}, {"frequency_cm-1": 720, "symmetry": "Bu (⊥ b)", "relative_intensity": 100, "raman_active": false, "kinetic_energy": "O 82%, Se 18%", "motion": "stretches Se–O antisymmetrically"}, {"frequency_cm-1": 726, "symmetry": "Bg", "relative_intensity": null, "raman_active": true, "kinetic_energy": "O 82%, Se 17%", "motion": "stretches Se–O antisymmetrically"}, {"frequency_cm-1": 738, "symmetry": "Bg", "relative_intensity": null, "raman_active": true, "kinetic_energy": "O 84%, Se 16%", "motion": "stretches Se–O antisymmetrically"}, {"frequency_cm-1": 745, "symmetry": "Au (∥ b)", "relative_intensity": 0, "raman_active": false, "kinetic_energy": "O 84%, Se 16%", "motion": "stretches Se–O antisymmetrically"}, {"frequency_cm-1": 747, "symmetry": "Ag", "relative_intensity": null, "raman_active": true, "kinetic_energy": "O 84%, Se 16%", "motion": "stretches Se–O antisymmetrically"}, {"frequency_cm-1": 748, "symmetry": "Bu (⊥ b)", "relative_intensity": 12, "raman_active": false, "kinetic_energy": "O 83%, Se 17%", "motion": "stretches Se–O antisymmetrically"}, {"frequency_cm-1": 773, "symmetry": "Au (∥ b)", "relative_intensity": 3, "raman_active": false, "kinetic_energy": "O 84%, Se 16%", "motion": "stretches Se–O antisymmetrically"}, {"frequency_cm-1": 781, "symmetry": "Bg", "relative_intensity": null, "raman_active": true, "kinetic_energy": "O 86%", "motion": "stretches Se–O"}, {"frequency_cm-1": 791, "symmetry": "Bu (⊥ b)", "relative_intensity": 10, "raman_active": false, "kinetic_energy": "O 89%", "motion": "stretches Se–O symmetrically"}, {"frequency_cm-1": 791, "symmetry": "Au (∥ b)", "relative_intensity": 0, "raman_active": false, "kinetic_energy": "O 89%", "motion": "stretches Se–O symmetrically"}, {"frequency_cm-1": 797, "symmetry": "Ag", "relative_intensity": null, "raman_active": true, "kinetic_energy": "O 89%", "motion": "stretches Se–O symmetrically"}, {"frequency_cm-1": 801, "symmetry": "Bg", "relative_intensity": null, "raman_active": true, "kinetic_energy": "O 89%", "motion": "stretches Se–O"}, {"frequency_cm-1": 813, "symmetry": "Bu (⊥ b)", "relative_intensity": 11, "raman_active": false, "kinetic_energy": "O 91%", "motion": "stretches Se–O symmetrically"}, {"frequency_cm-1": 813, "symmetry": "Au (∥ b)", "relative_intensity": 0, "raman_active": false, "kinetic_energy": "O 89%", "motion": "stretches Se–O"}, {"frequency_cm-1": 818, "symmetry": "Ag", "relative_intensity": null, "raman_active": true, "kinetic_energy": "O 89%", "motion": "stretches Se–O symmetrically"}, {"frequency_cm-1": 820, "symmetry": "Bg", "relative_intensity": null, "raman_active": true, "kinetic_energy": "O 87%", "motion": "stretches Se–O"}]}, "ground_state": {"method": "r²SCAN+U", "program": "dft", "energy_above_hull_meV_per_atom": 0, "magnetic_order": "antiferromagnetic"}, "notes_on_the_results": {"notes": ["The Born charges, as means over directions and each element's atoms, are 2.53 for Sr, 2.29 for Mn, 2.45 for Se and −1.62 for O. A line's dipole needn't follow from the mean Born charges, since their principal values run from 1.48 to 3.18 for Se and from −2.89 to −0.77 for O."]}, "run_times": {"this_property": ["r²SCAN+U finite-difference Γ-point phonons with their ground state (80 atoms, 12 k-points, spin-polarised): 1.9 h on 16 vCPUs (Intel Xeon).", "r²SCAN+U single point with Berry-phase polarisation, 61 runs (80 atoms, 18 k-points, spin-polarised): 66 s to 6.5 min each on 16 vCPUs (Intel Xeon), summing to 3.6 h.", "HSE06 single point (80 atoms, 3 k-points, spin-polarised): 2.3 min on 16 vCPUs (Intel Xeon).", "HSE06 DFPT permittivity and Born charges with their ground state (80 atoms, 3 k-points, further k-points of its own for the field's response, spin-polarised): 31 min on 32 vCPUs (Intel Xeon).", "Together these used 105 vCPU-hours."]}}